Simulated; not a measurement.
{"formula": "CuIn5S8", "space_group": "F-43m", "property": "large polarons", "method": {"name": "r²SCAN, by Fröhlich's model and Feynman's solution of it, from the band masses, the Born charges and the vibrations at Γ", "program": "dft", "known_error": "In our tests on six simple semiconductors and halides, the electrons' coupling lay within 20% of the value that follows from measurements in five (listed by Devreese, arXiv:cond-mat/0004497) and was half of it in CuCl (whose measured phonon we took from memory), and holes, edges of d or f bands and compounds of Pb, Bi or Po weren't tested."}, "notes": ["Spin–orbit coupling is left out. Where an edge is made of the levels of In, other than s levels, it can change that carrier's mass severalfold, and the other values change with the mass.", "Masses are in electron masses, at the polar phonons' energy from each band edge, and α is the Fröhlich coupling. The model leaves out short-range forces, which can trap a carrier whatever its α.", "Here k is in the reciprocal vectors of the cell that is given.", "The remaining notes are on the crystal's structure and ground state.", "r²SCAN puts Cu's and Ag's filled d levels too high, so such a compound's gap is typically 0.6 to 1.1 eV too narrow, and can close."], "caution": "Some of these results are doubtful; see the notes after them.", "values": {"electron_frohlich_coupling": 0.401, "electron_polaron_binding_meV": 15, "electron_polaron_mass_m_e": 0.14, "hole_frohlich_coupling": null, "hole_polaron_binding_meV": null, "hole_polaron_mass_m_e": null, "mean_longitudinal_polar_phonon_meV": 37}, "structure": {"cell": {"a": 10.729}, "sites": [["Cu", "4a", 0, 0, 0], ["In", "4c", 0.25, 0.25, 0.25], ["In", "16e", 0.6313, 0.6313, 0.6313], ["S", "16e", 0.3839, 0.3839, 0.3839], ["S", "16e", 0.8732, 0.8732, 0.8732]], "relaxed_in": "r²SCAN", "starting_structure": "a calculated one from the Materials Project"}, "ground_state": {"method": "r²SCAN", "program": "dft", "energy_above_hull_meV_per_atom": 0, "magnetic_order": "none"}, "notes_on_the_results": {"notes": ["ε∞ is 7.49 and ε₀ is 13.2, and 1/ε∞ − 1/ε₀, as a mean over directions, is 0.0578. The longitudinal polar modes that screen most lie between 32 and 41 meV.", "Electrons, at Γ: the conductivity mass is 0.13, and α uses ⟨√m⟩² = 0.13. Summed over the polar modes, α is 0.40, and with a mean phonon of 37 meV the length √(ħ/2mω) is 28.4 Å. The polaron is bound by 14.8 meV, and its mass is 0.14.", "Holes, at a point near k = (0.4, 0.4, 0): the conductivity mass is 1.8, and α uses ⟨√m⟩² = 2.4. Summed over the polar modes, α is 1.71, and with a mean phonon of 37 meV the length √(ħ/2mω) is 6.7 Å. The polaron is bound by 64.1 meV, and its mass is 3.2. With the band's anisotropy, the coupling adds to the polaron's mass, to first order, as α = 2.95 would in a round band. By direction and band, the masses run from about 0.61 to 16 or more, so one mass stands for them only roughly. The band is no ellipsoid, and by a rough estimate its warping could change the polaron's mass by a tenth to a fifth. None of these numbers for the holes counts as a value, since in some directions their band turns back short of the energy at which its mass is fitted, so that the fitted masses jump from one direction to the next.", "Each band within 0.12 eV of an edge is calculated out to 0.4 Å⁻¹ from it, and interpolated smoothly between the calculated directions. The conductivity mass is from the carriers' mean squared speed in those bands, by Boltzmann's weights. Their kT is set to two fifths of the phonons' energy, so that a parabolic band's current would be carried at that energy.", "For the coupling and the range of masses, a band is taken as a parabola in each direction, which understates α and the polaron's mass where it flattens further out. Where it doesn't reach the phonons' energy, the parabola is fitted where it comes nearest to that, and is rough. In the coupling, a split-off band counts by its Boltzmann factor at 300 K, or is left out if it's over 0.04 eV away and flat in some direction. A polaron's mass is the conductivity mass times the factor that Feynman's whole solution gives for the ellipsoid that best fits its band.", "With so narrow a calculated gap, ε∞ and a light band's mass can be far off, and the polarons' values with them.", "The remaining notes are on the crystal's structure and ground state.", "Learned potentials relaxed some other structures of this formula and put them higher, and DFT didn't calculate them, so one may still be lower."]}, "run_times": {"this_property": ["r²SCAN DFPT Γ-point phonons, permittivity and Born charges with their ground state (14 atoms, 5×5×5 k-mesh, further k-points of its own for the field's response): 69 s on 16 vCPUs (AMD EPYC).", "r²SCAN single point with band energies (14 atoms, 4×4×4 k-mesh, bands at 49 k-points): 32 s on 4 vCPUs (AMD EPYC).", "r²SCAN single point with band energies (14 atoms, 4×4×4 k-mesh, bands at 99 k-points): 19 s on 16 vCPUs (AMD EPYC).", "Together these used 26 vCPU-minutes."]}}